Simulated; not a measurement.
{"formula": "IrTe6I3", "space_group": "R-3c", "property": "Bader charges", "method": {"name": "r²SCAN+rVV10, with Bader's analysis of the density", "program": "our DFT code", "known_error": "In our tests on over 100 crystals, our DFT code's and VASP's mean charges of an element differed by 0.01 e in the median, and by about 0.3 e at most, in perchlorates, where our DFT code's match a calculation with all the electrons."}, "notes": ["A Bader charge is not an oxidation state: in a salt it's usually smaller, and in an alloy it also counts how the atoms share the space.", "Our own script averages the atoms' charges, and gives any maximum of the density on a bond between two like atoms of a non-metal or metalloid to those atoms.", "The values leave out spin–orbit coupling.", "The remaining notes are on the crystal's structure and ground state.", "Without spin–orbit coupling, a narrow gap in r²SCAN+rVV10 of a compound of Sb, Te, Hg or Tl can be too wide as well as too narrow.", "With spin–orbit coupling a gap in r²SCAN+rVV10 is usually too narrow, so it needn't be nearer the real one than the gap without."], "caution": "The crystal's structure or ground state is in some doubt; see the notes after the results.", "structure": {"cell": {"a": 15.447, "c": 10}, "sites": [["Ir", "6a", 0, 0, 0.25], ["Te", "36f", 0.0684, 0.1632, 0.0959], ["I", "18e", 0.7309, 0, 0.25]], "relaxed_in": "r²SCAN+rVV10", "starting_structure": "a calculated one from the Materials Project"}, "values": {"mean_charges_e": {"Ir": -0.32, "Te": 0.22, "I": -0.34}, "mean_basin_volumes_Å3": {"Ir": 20.1, "Te": 31.8, "I": 44.6}}, "ground_state": {"method": "r²SCAN+rVV10", "program": "our DFT code", "energy_above_hull_meV_per_atom": 0, "magnetic_order": "none"}, "notes_on_the_results": {"notes": ["The remaining notes are on the crystal's structure and ground state.", "The ground state's band edges weren't searched for again with spin–orbit coupling, so its gap with that may be too wide."]}, "run_times": {"this_property": ["Our DFT code, r²SCAN+rVV10 single point with Bader charges (20 atoms, 4×4×4 k-mesh): 21 s on 16 vCPUs (AMD EPYC)."]}}